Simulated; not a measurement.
{"formula": "Tl2PbUSe4", "space_group": "P2/m", "property": "refractive index and optical absorption", "method": {"name": "r²SCAN+rVV10 by independent particles, moved to HSE06's gap, without excitons, local fields, phonons or spin–orbit coupling", "program": "dft", "known_error": "We have no test on magnets, and in our tests on 54 other crystals with direct gaps over 1.2 eV, it missed the refractive index measured below the gap by 3% on average."}, "notes": ["Spin–orbit coupling, which is left out, splits a partly filled f shell, and may change the gap and this spectrum markedly.", "The onsets share the error of HSE06's gap. We have no test on such magnets, and in our tests on four magnetic dioxides of actinides HSE06 missed the measured gap by 0.3 eV on average.", "Coordinates of k are in the reciprocal axes of the conventional cell.", "The remaining notes are on the crystal's structure and ground state.", "A partly filled 5f shell has several states in r²SCAN, and a calculation can end in one that is up to 0.1 eV per atom above the lowest, with another gap and another ranking of the magnetic orders.", "The ground state's moments on uranium are the spins alone, without the orbital moments that spin–orbit coupling brings. The real moments on uranium, and their order, may be quite different, or they may vanish.", "r²SCAN puts the filled 5f levels of uranium too high and the empty ones too low, so the real gap may be much wider than r²SCAN's.", "r²SCAN+rVV10 can choose the wrong magnetic order, or give one to a crystal that really has none."], "caution": "Some of these results are doubtful; see the notes after them.", "values": {"refractive_index_at_long_wavelengths": 2.91, "electronic_permittivity": 8.45, "refractive_index_at_589_nm": 3.27, "refractive_index_at_589_nm_by_polarisation": {"at 53° from a": 3.22, "at 35° from c": 3.24, "along b": 3.36}, "birefringence_at_long_wavelengths": 0.046, "birefringence_at_589_nm": 0.134, "abbe_number": null, "onset_of_direct_absorption_at_1_per_μm_eV": 1.98, "onset_above_band_gap_eV": 0.58, "onset_of_direct_absorption_at_10_per_μm_eV": 2.53, "direct_absorption_at_589_nm_per_μm": 2.3, "efficiency_of_an_ideal_solar_cell_0.5_μm_thick_by_direct_absorption_percent": 15.3}, "structure": {"cell": {"a": 7.447, "b": 4.288, "c": 7.924, "beta": 107.75}, "sites": [["Tl", "1a", 0, 0, 0], ["Tl", "1e", 0.5, 0.5, 0], ["Pb", "1f", 0, 0.5, 0.5], ["U", "1g", 0.5, 0, 0.5], ["Se", "2m", 0.2628, 0, 0.714], ["Se", "2n", 0.28, 0.5, 0.29]], "relaxed_in": "r²SCAN+rVV10", "starting_structure": "a calculated one from the Alexandria database"}, "ground_state": {"method": "r²SCAN+rVV10", "program": "dft", "energy_above_hull_meV_per_atom": 0, "magnetic_order": "ferromagnetic", "kind_of_order_is_decided_in_this_method": false}, "notes_on_the_results": {"notes": ["Every transition is moved up by 0.93 eV, which makes the least direct gap 1.51 eV, as in HSE06. The band gap in HSE06 is 1.40 eV, and without phonons nothing is absorbed between the two.", "The transition across r²SCAN+rVV10's least direct gap, at the zone-boundary point k = (0, 0.5, 0), is forbidden or nearly so: its Kane energy 2|p|²/m is under 0.01 eV. The first transition at that point whose mean Kane energy is 1 eV or more lies 1.80 eV higher.", "Direct absorption that is under 1 per μm, but can still matter in a thick piece, begins at the least direct gap of 1.51 eV.", "Some polarisation reaches 1 per μm at 1.96 eV, and at 2.05 eV all of them do, a spread of 0.09 eV. The first polarisation lies at 14° from a and the last perpendicular to the ab plane, 75° apart.", "Up to 9 eV, the mean ε₂, smoothed by 0.1 eV, has peaks of 2.7 at 2.6 eV and 19 at 4.8 eV.", "Light of 589 nm lies above the direct gap, so the index there is the real part of a complex one, which we haven't tested and which can change fast with the wavelength. The mean index rises by 0.5309 from 656 to 486 nm, for an Abbe number of 4.3, which doesn't count, since the crystal absorbs at or near those wavelengths.", "Sunlight (AM1.5G) offers 32.9 mA/cm² above the band gap of 1.40 eV, of which a film 500 nm thick on a mirror, with no reflection at its front, absorbs 15.4 by direct transitions. With only the radiative loss of a perfect absorber with that gap, a film's efficiency would be 15.3%. That is as uncertain as the absorption near the edge.", "The shift exceeds the gap that it corrects, so the strength of the absorption near the edge is uncertain. Where that absorption is strong, the index is uncertain too, even at long wavelengths. In a magnet one shift for all transitions is crude, and those within an ion's own shell, which colour many such crystals, are missing. With Tl, Pb and uranium, spin–orbit coupling could lower the edge by anything from almost nothing to about 1.2 eV, and no value from this spectrum is corrected for that. If p, d or f levels of Tl, Pb and uranium form a band edge, spin–orbit coupling mixes them, which can brighten a weak or forbidden transition, though not one that parity forbids, and can shrink the spread between polarisations. r²SCAN+rVV10 misplaces the f levels of uranium, so the transitions from or to them are unreliable.", "The remaining notes are on the crystal's structure and ground state.", "The magnetic order is undecided, since the states that were compared may fill their orbitals differently."]}, "run_times": {"this_property": ["HSE06 single point with band energies, 2 runs (8 atoms, 45 k-points, bands at 8 k-points, spin-polarised): 4.0 to 32 min each on 16 vCPUs.", "PBEsol+U single point, with its SCF unconverged (8 atoms, 12 k-points, spin-polarised): 68 s on 4 vCPUs (Intel Xeon).", "PBEsol+U single point, 2 runs (8 atoms, 12 k-points, spin-polarised): 8 to 96 s each on 4 vCPUs (Intel Xeon).", "PBEsol+U search for the lowest filling of the orbitals (8 atoms, 12 k-points, spin-polarised, light settings): 2.4 min on 4 vCPUs (Intel Xeon).", "r²SCAN+rVV10 single point with independent-particle optics, 2 runs (8 atoms, 168 k-points, spin-polarised): 81 s (1 k-point for the optics, 26 empty bands) and 7.5 min (55 empty bands, k·p interpolation between the k-points) on 16 vCPUs (Intel Xeon).", "Together these used 12 vCPU-hours."]}}